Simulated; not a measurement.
{"formula": "LiAlVF6", "space_group": "P-31c", "property": "band gap", "method": {"name": "HSE06, without phonons or spin–orbit coupling", "program": "dft", "known_error": "In our tests on 44 magnetic insulators of 3d metals, HSE06 missed the measured gap, mostly an edge of absorption, by 0.7 eV on average, and was usually too wide."}, "notes": ["HSE06's band edges were sought on its k-mesh, at points where the ground state's bands lie at or near their edges, and where its own levels pointed to a narrower gap. So a place that symmetry doesn't fix is usually taken from those bands, and is only rough.", "Excitations within a partly filled d shell can absorb light far below this gap.", "Coordinates of k are in the reciprocal axes of the conventional cell.", "The remaining notes are on the crystal's structure and ground state.", "r²SCAN+U can choose the wrong magnetic order, or give one to a crystal that really has none."], "caution": "The crystal's structure or ground state is in some doubt; see the notes after the results.", "values": {"band_gap_eV": 4.74, "gap_type": "indirect", "valence_top_at": "near k = (0.31, 0.31, 0.1)", "conduction_bottom_at": "Γ", "least_direct_gap_eV": 4.79, "least_direct_gap_at": "Γ", "sizes_of_the_largest_moments_within_atomic_spheres_μB": {"V": 2.29}}, "structure": {"cell": {"a": 5.098, "c": 8.643}, "sites": [["Li", "2b", 0, 0, 0], ["Al", "2c", "1/3", "2/3", 0.25], ["V", "2d", "2/3", "1/3", 0.25], ["F", "12i", 0.0398, 0.3679, 0.1335]], "relaxed_in": "r²SCAN+U (U = 1 eV on V)", "starting_structure": "a calculated one from the Alexandria database"}, "ground_state": {"method": "r²SCAN+U", "program": "dft", "energy_above_hull_meV_per_atom": 61, "band_gap_eV": 3.79, "magnetic_order": "antiferromagnetic", "kind_of_order_is_decided_in_this_method": false}, "notes_on_the_results": {"notes": ["The remaining notes are on the crystal's structure and ground state.", "The crystal lies 61 meV per atom above another structure of this formula, one built by analogy with a form of LiMnAlF₆, in space group P-31c too but with its atoms arranged differently.", "The magnetic order is undecided, since the lowest states are too close to rank with confidence.", "The gap depends on the order: in r²SCAN+U and on the same k-points, another state, with a net moment of 3.0 μB per formula unit, has a gap that is 0.15 eV narrower."]}, "run_times": {"this_property": ["HSE06 single point with band energies (18 atoms, 48 k-points, bands at 6 k-points, spin-polarised): 96 s on 16 vCPUs (Intel Xeon)."]}}